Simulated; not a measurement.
{"formula": "KYbW2O8", "space_group": "P-1", "property": "a calculation that gave no result", "of": "the optical frequencies, with the atoms that move in each", "method": {"name": "lattice dynamics at Γ, starting from the crystal as relaxed in PBE+D3", "program": "our DFT code", "in_general": "The harmonic frequencies at the zone centre of the primitive cell are calculated in the ground state's own method and magnetic order, for a metal or an insulator. They leave out the longitudinal shift, anharmonicity and the rest of the zone, so they can't show that a crystal is stable. Against 15 or more crystals' measurements, r²SCAN's and HSE06's highest frequency was typically 2 or 3% off, more if soft. Our DFT code gives the force constants, or VASP the forces on displaced atoms, from which our own scripts take them. The scripts impose the crystal's symmetry and the acoustic sum rule, and find the modes."}, "notes": ["Its times may leave out other runs that it had begun."], "structure": {"cell": {"a": 7.35, "b": 7.524, "c": 7.607, "alpha": 61.65, "beta": 87.66, "gamma": 61.75}, "sites": [["K", "2i", 0.206, 0.2467, 0.3001], ["Yb", "2i", 0.2467, 0.7372, 0.2918], ["W", "2i", 0.296, 0.2328, 0.8079], ["W", "2i", 0.2991, 0.7351, 0.8069], ["O", "2i", 0.0317, 0.3163, 0.7136], ["O", "2i", 0.0452, 0.8889, 0.8558], ["O", "2i", 0.2242, 0.8026, 0.5503], ["O", "2i", 0.229, 0.4454, 0.8835], ["O", "2i", 0.3668, 0.9697, 0.0842], ["O", "2i", 0.3812, 0.9462, 0.7392], ["O", "2i", 0.3839, 0.3705, 0.5751], ["O", "2i", 0.4041, 0.5399, 0.1247]], "relaxed_in": "PBE+D3", "starting_structure": "a calculated one from the Materials Project"}, "notes_on_the_results": {"notes": ["It was stopped before it finished."]}, "run_times": {"this_calculation": ["Our DFT code, PBE+D3 DFPT Γ-point phonons with their ground state, unfinished (24 atoms, 7×7×7 k-mesh, spin-polarised): 20 h on 16 vCPUs (Intel Xeon)."]}}